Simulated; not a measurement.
{"step": "HCOO* → HCO* + O*", "face": "Pt(111)", "about": "Part of a network of reactions for the thermal atomic layer deposition of Pt on itself. The slab was cut from the crystal at rev-vdW-DF2's lattice (a = 3.954 Å), and is 6.8 Å thick, with its lowest 50% of atoms held. In rev-vdW-DF2's tests of this slab with Cl, CO and an adatom, a finer k-mesh than the energies' moved an energy of adsorption by up to 0.02 eV (1.5%), a wider cell (where the site was the same) by 0.03 eV (1.7%), and more held layers by 0.04 eV (2.7%), where the percentages are of those energies' mean size.", "method": "Plane-wave PAW DFT in our DFT code. rev-vdW-DF2 made the structures and vibrations, from starts that learned potentials proposed, and r²SCAN+rVV10, optB88-vdW and RPBE are single points on those structures. optB88-vdW is close kin to rev-vdW-DF2, so their agreement shows little, and RPBE has no dispersion, so it binds large fragments too weakly. A star marks what is adsorbed. Each fragment is alone in its cell on a clean face, where a film that grows is crowded and rough. Energies are electronic, with no zero-point energy unless they say so. The slab is Pt76, with its lowest 38 atoms held, in a cell of 1.29 nm² by 22.5 Å, with a dipole correction. Its k-mesh is 2×2 shifted for structures and 3×3 shifted for energies, which are extrapolated from a Gaussian smearing of 0.2 eV. Each energy had a search for lower electronic states. rev-vdW-DF2's also tested for a magnet, and the other methods have spin only where it found one. Wavenumbers are with the slab held still, so by the reduced mass the stretch of a bond to one of its atoms is too low, by up to about half where that atom is much the lighter. Reactants and products are each at their lowest found, and apart, from runs that aren't among those timed here. Atoms count as bonded within 1.22 times the sum of their covalent radii plus 0.1 Å, and hollows of different stacking aren't told apart.", "search": "The learned potential PET-MAD began 18 scans and 40 guesses with the bonds half made, and refined the lowest, which it also tried at 24 other places. Another learned potential climbed from 32 copies of the lowest tops. DFT tried 4 of the lowest paths, and a lower one may exist. Moves between sites and conformers are taken to be faster than the step. One calculator jumped between all these structures, which is the likely cause of any warning on its trajectory's energy.", "known_errors": ["Against 15 barriers of small molecules on Ru, Rh, Ir and NiAl, derived from measurements (three are those of functionals that match molecular beams, one of them RPBE), the mean absolute error was 0.41 eV (46% of the mean size) in rev-vdW-DF2, 0.50 (55%) in r²SCAN+rVV10, 0.35 (39%) in optB88-vdW and 0.16 (18%) in RPBE. On average rev-vdW-DF2 put the 7 from the gas 0.56 eV (77%) too low, the 5 splittings on the surface 0.29 eV (31%) too low and the 3 recombinations 0.28 eV (22%) too high. In rev-vdW-DF2, 29 differences between them of over 0.2 eV (0.87 on average) were 58% off, and 86% had the right sign. So rev-vdW-DF2 missed our pass mark (0.2 eV and 25%, with differences under 50% off and 85% right in sign). RPBE met it. Trends between faces are barely tested. No measured case had a halogen, a precursor or a large ligand, or was on Mo or a silicide.", "A random 162 steps were searched again on PET-MAD alone, about three times as hard and from another seed. In rev-vdW-DF2 its top was over 0.1 eV lower (about 14% of a typical barrier) in 24, and that much higher in 11. Only 10 of the lower ones were converged saddles that lead to the products, and those were at most 0.5 eV lower.", "As a test of the program alone, VASP made r²SCAN+rVV10 single points on the same structures for 1099 steps of smaller fragments without spin. Its barriers differed from our DFT code's by a mean 0.004 eV (0.6% of their mean size), and by at most 0.03."], "outcome": "The top is a saddle that was converged on DFT's forces, with a negative curvature along its mode. DFT relaxations from its two sides gave the structures before and after it. Those could stop at 0.05 eV/Å, so either may be a shelf and no true minimum.", "top_above_the_reactants_eV": {"rev-vdW-DF2": 1.56, "r²SCAN+rVV10": 1.59, "optB88-vdW": 1.59, "RPBE": 1.79, "range": "0.23 eV, 14% of their mean size (0.03 eV without RPBE)"}, "reaction_energy_eV": {"rev-vdW-DF2": 0.76, "r²SCAN+rVV10": 0.73, "optB88-vdW": 0.76, "RPBE": 0.8, "range": "0.07 eV, 9% of their mean size (0.03 eV without RPBE)", "signs": "agree"}, "rates": {"about": "By transition-state theory, at kT/h over the highest in free energy of the top and the two sides, with no tunnelling, diffusion or count of equivalent paths. Where two fragments meet, a constant is per site, and is to be multiplied by both coverages. The adsorbate's atoms vibrate harmonically on a rigid slab, with imaginary modes and those under 50 cm⁻¹ raised to that, which understates the entropy of what is loosely bound.", "°C": [200, 300, 400], "forward": {"rev-vdW-DF2_zero_point_change_to_the_top_eV": -0.08, "rev-vdW-DF2_prefactor_over_the_top_at_300_°C_per_s": "2.6e+12", "log10_rate_constant_per_s": {"rev-vdW-DF2": [-3.4, -0.6, 1.4], "r²SCAN+rVV10": [-3.7, -0.8, 1.2], "optB88-vdW": [-3.7, -0.9, 1.2], "RPBE": [-5.8, -2.6, -0.3], "range": [2.4, 2.0, 1.7], "range_without_RPBE": [0.3, 0.3, 0.2]}}, "backward": {"rev-vdW-DF2_zero_point_change_to_the_top_eV": 0.0, "rev-vdW-DF2_prefactor_over_the_top_at_300_°C_per_s": "4.2e+11", "log10_rate_constant_per_s": {"rev-vdW-DF2": [3.1, 4.5, 5.6], "r²SCAN+rVV10": [2.5, 4.1, 5.2], "optB88-vdW": [2.7, 4.3, 5.4], "RPBE": [1.0, 2.9, 4.2], "range": [2.1, 1.6, 1.4], "range_without_RPBE": [0.6, 0.4, 0.4]}}}, "in_rev-vdW-DF2": {"apart": {"HCOO*": "O to 1 Pt (×2)", "HCO*": "C to 1 Pt", "O*": "O to 3 Pt"}, "along_the_path": {"before": {"eV_against_the_top_on_the_structures_mesh": -1.57, "parting_C2–O4_Å": 1.27, "bonded": "O to 1 Pt (×2)"}, "top": {"eV_against_the_top_on_the_structures_mesh": 0.0, "parting_C2–O4_Å": 2.0, "bonded": "O to 1 Pt; C to 1 Pt; O to 2 Pt"}, "after": {"eV_against_the_top_on_the_structures_mesh": -0.66, "parting_C2–O4_Å": 3.08, "bonded": "O to 1 Pt; C to 2 Pt; O to 3 Pt"}}, "at_the_top": {"bonds_to_the_slab_Å": {"O1–Pt(s)": [2.26], "C2–Pt(s)": [2.0], "O4–Pt(s)": [2.02, 2.04]}, "own_bonds_Å": {"O1–C2": 1.24, "C2–H3": 1.1}, "bader_charge_e": -0.7, "bader_charges_e": {"O1": -1.01, "C2": 0.88, "H3": 0.13, "O4": -0.69}, "work_function_eV": {"clean": 5.95, "with_it": 5.8}, "d_band_centre_of_the_bonded_atoms_when_clean_eV": -2.18, "largest_move_of_a_slab_atom_Å": 0.23, "wavenumbers_cm-1": "216i 152 162 274 330 413 457 591 846 1126 1428 2955", "structure_Å": "O1 0.00 0.00 2.10; C2 -0.96 -0.77 1.89; H3 -1.56 -1.16 2.73; O4 -0.21 -2.57 1.45; Pt(s) 0.65 0.73 0.06; Pt(s) -1.73 -0.80 0.06; Pt(s) -1.27 -3.71 0.12; Pt(s) 1.14 -2.11 0.02"}}, "run_times": ["a search for a fragment's poses with the learned potential PET-MAD (80 atoms): 753 s on 16 vCPUs (Intel Xeon).", "a search for a step's saddles with the learned potential PET-MAD (80 atoms): 820 s on 16 vCPUs (AMD EPYC).", "rev-vdW-DF2 search for a saddle and its ends in our DFT code, with the learned potential PET-MAD choosing the steps, 2 runs (80 atoms): 1,196 to 2,318 s each on 16 vCPUs (Intel Xeon).", "rev-vdW-DF2 relaxation of a slab in our DFT code (76 atoms): 85 s on 16 vCPUs (Intel Xeon).", "rev-vdW-DF2 single point on a slab in our DFT code, with a search for lower electronic states, 3 runs (76 to 80 atoms): 46 to 482 s each on 16 vCPUs (AMD EPYC, Intel Xeon).", "r²SCAN+rVV10 single point on a slab in our DFT code, with a search for lower electronic states, 2 runs (76 to 80 atoms): 179 to 208 s each on 16 vCPUs (AMD EPYC).", "optB88-vdW single point on a slab in our DFT code, with a search for lower electronic states, 2 runs (76 to 80 atoms): 71 to 116 s each on 16 vCPUs (AMD EPYC, Intel Xeon).", "RPBE single point on a slab in our DFT code, with a search for lower electronic states, 2 runs (76 to 80 atoms): 78 to 121 s each on 16 vCPUs (AMD EPYC, Intel Xeon).", "searches for saddles and their ends with a learned potential, and not DFT (80 atoms): 18 s on one shared H100.", "rev-vdW-DF2 force constants of an adsorbate by finite differences in our DFT code (80 atoms): 751 s on 16 vCPUs (Intel Xeon)."]}